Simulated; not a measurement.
{"property": "capture of carriers at a defect's level", "host": "Hf₀.₅Zr₀.₅O₂ in hafnia's polar orthorhombic form, with Hf and Zr in alternate (001) planes", "formula": "HfZrO4", "space_group": "Pc", "defect": "La on a site of Zr next to Si on a site of Hf", "symbol": "La_Zr–Si_Hf", "level": "(+2/+1)", "series": ["Capture at the levels of La_Zr–Si_Hf in Hf₀.₅Zr₀.₅O₂ in hafnia's polar orthorhombic form, with Hf and Zr in alternate (001) planes", "Capture at the (+2/+1) level of La_Zr in Hf₀.₅Zr₀.₅O₂ in hafnia's polar orthorhombic form, with Hf and Zr in alternate (001) planes, alone and with a neighbouring defect", "Capture at the (+2/+1) level of Si_Hf in Hf₀.₅Zr₀.₅O₂ in hafnia's polar orthorhombic form, with Hf and Zr in alternate (001) planes, alone and with a neighbouring defect"], "method": "Every value is calculated by DFT, and not measured, in our plane-wave PAW DFT code. Each is under its method's name: the screened hybrid HSE06; DD-r²SCAN, which is r²SCAN with a share of 1/ε∞ = 0.205 of unscreened exact exchange; the middle-range hybrid HISS; or plain r²SCAN, whose gap is too narrow. The cell has 144 sites, on r²SCAN's lattice, with one mean-value k-point and smooth cutoffs centred on 510 eV (HSE06 and HISS) and 540 eV (DD-r²SCAN and r²SCAN). Each charge's start came from a search of many sites, shapes and spins in r²SCAN and HSE06, on an earlier build. HSE06 relaxed those starts. To find two states that a downhill path joins, one charge's structure is then given the other charge and relaxed. Each method relaxed both states at those spins, and followed each along the line through the minima, with closed shells kept unpolarised. Lower electronic states were searched for at both minima's structures, and not at the other points. The points take a looser SCF tolerance than the default, which moved a test's energy by under 0.2 meV. Where the carrier leaves its orbital on the defect, the difference of the two curves is extended as a straight line. Levels have Kumagai and Oba's correction (Phys. Rev. B 89, 195205), and count from that method's own band edges. The ions beyond the cell are added, as a second vibration that a point charge displaces, to the relaxation energies, Huang–Rhys factors, light, barriers and cross-sections. Cross-sections follow Alkauskas, Yan and Van de Walle (Phys. Rev. B 90, 075202), on each method's anharmonic curves. All take HSE06's electron–phonon coupling with the bands within 26 meV of the edge, uncorrected for the cell's charge, and a point charge's Sommerfeld factor at HSE06's harmonic mean mass. That analysis is by our own code. There is no spin–orbit coupling, dispersion term, vibrational entropy or narrowing of the gap by vibrations.", "lab_check": {"result": "This kind missed most of the marks that were set before it was compared with measurements. Only its levels passed. The figures are HSE06's, mostly for Si, Ge and GaN, and no gate oxide or silicon nitride was checked.", "levels": "Passed in HSE06 and DD-r²SCAN, and missed in the other two. 55 of 57 were found, and missed by 0.13 eV on average (10% of the gap), and by up to 0.67. DD-r²SCAN's missed by 0.13, HISS's by 0.18 and r²SCAN's by 0.28. Differences within a host missed by 0.14 eV, which is 90% of their mean size, though those over 0.2 eV had the right sign in 93% of pairs. The only three in oxides (Ga₂O₃ and ZnO) were all about 0.4 eV too shallow (34 to 71% of their depth). HSE06's gaps of GaN and AlN are 8% too narrow, and the other hybrids' 5 to 16% too wide. Oxides' gaps may be further off.", "relaxation_energies": "Missed. 20 were too large by 0.17 eV on average (53% of the measured mean), as an offset and not a factor, and the other hybrids' were larger still. In GaN about 0.07 eV of that comes from how the measured ones are defined. Changes within a host were good to 28%, and those over 0.1 eV had the right sign in 96% of pairs. Ten phonon energies were 37% too low, largely as they leave out the ions beyond the cell.", "light": "Missed. All 16 energies were too low, by 0.45 eV on average (17%; DD-r²SCAN's missed by 12% and HISS's by 11%) and by up to 1.3 in ZnO, though changes over 0.2 eV within a host all had the right sign. Ten widths in GaN were within 11% on average, but their order was unreliable.", "cross_sections": "Missed badly. 30 of 44 got a value. The 16 that release under three times their relaxation energy were off by a median factor of 10, and by up to 10⁵. The other 14 were off by a median factor of about 6,000, and by up to 10¹⁰ or more, nearly all too low, as were all 7 at attractive centres.", "barriers": "Missed. The cross-sections' own had a value for only 11, which missed by 0.02 eV on average, or as much as their size. Of the 16 classical barriers on the curves, 8 were under 0.1 eV, and the rest were 0.12 to 2.3 eV. So a high barrier or a small cross-section here doesn't show that the real capture is slow."}, "known_error": "A random sample, of 69 levels of 25 defects, was repeated in HSE06 in a cell about twice as large, at one k-point. In gaps over 2 eV the levels moved by 0.3% of the gap on average, the relaxation energies by 1.5% of their mean and the barriers by 5% of theirs. In narrower gaps those were 1.3%, 7% and 27%, the last mostly in a few cases. Cross-sections typically moved under twofold, but at worst by over 10⁵ (in Ge). By the later, fuller set of those repeats, about one in nine distances between the minima, and one in seven Huang–Rhys factors, moved by 10% or more. Searching 26 crossings in all coordinates changed their barriers by about 20% of their mean, and lowered 5 by over 0.1 eV. In a small cell, VASP's HSE06 repeated 172 sums of the two relaxation energies to 0.3% of their mean in the wider gaps, and to 0.5% in the narrower. In one more it ended in another electronic state, and was 55% higher. A barrier that rests on an extended curve is rough. Searching 61 defects again, with three times the random moves, found a lower state at 7 of their 183 stable charges (4%).", "definitions": "Q is the mass-weighted distance along the straight line from the higher charge's minimum (x = 0) to the lower's (x = 1). A charge's relaxation energy is its energy at the other's structure above its own minimum. Its phonon energy is from the cell's curvature along Q about that minimum, and its Huang–Rhys factor counts the phonons in its relaxation. A barrier on the curves is the least classical energy at which the two states meet, with the carrier at its band's edge. Tunnelling or a crossing off the line can make a real activation energy far lower, and a repulsive centre's field adds to it. Marcus's is (released − λ)²/4λ, for the mean relaxation energy λ, where the two are within twofold. A capture is inverted if it releases more than the final charge's relaxation energy. Light's energies are vertical ones, between the level and that band's edge. They're given where they lie in the gap and both charges keep the carrier on the defect, and don't show that it glows. A width is at half height, for a Gaussian. It takes one vibration along the line for all those in the cell, and so is narrower than they would give wherever soft and stiff ones both take part. A cross-section is for direct capture by many phonons alone, into one final structure, and is the coefficient over √(3kT/m), with the density-of-states mass. It leaves out capture through excited or hydrogen-like states, other vibrations, Auger capture and light, so a real one can be far larger. The carrier is taken to be in its band, though many oxides trap holes by themselves. A host's atom between the sites, with an empty site beside it, has sometimes just swung aside by about 1 Å, with its bonds whole. A small v is a vacancy.", "notes_with_values_in_HSE06_unless_they_name_another_method": ["In this host HSE06 traps a hole with no defect, about 0.35 eV from its band's edge. So a defect binds one only by as much as its level is deeper than that.", "Some of these results are doubtful; see the notes after them."], "band_gap_eV": {"HSE06": 5.62, "DD-r²SCAN": 6.33, "HISS": 6.49, "r²SCAN": 4.47}, "level_above_valence_band_eV": {"HSE06": 0.44, "DD-r²SCAN": 0.85, "HISS": 0.94, "r²SCAN": -0.15}, "distance_between_the_minima_u½Å": {"HSE06": 2.72, "DD-r²SCAN": 2.48, "HISS": 2.58, "r²SCAN": 1.97}, "longest_move_of_an_atom_Å": {"HSE06": 0.26, "DD-r²SCAN": 0.19, "HISS": 0.18, "r²SCAN": 0.16}, "part_of_each_relaxation_energy_from_ions_beyond_the_cell_eV": 0.29, "states": [{"charge": 2, "net_spin_μB": 3, "structure_in_HSE06": "One La lies on a 7-fold site of Zr, with 8 O at 2.31 to 2.73 Å. One Si lies 0.45 Å from a 7-fold site of Hf, with 5 O at 1.67 to 1.82 Å. Those two atoms are 3.85 Å apart.", "relaxation_is_a_rough_one_from_an_extended_curve_in": "HSE06 and r²SCAN", "relaxation_energy_eV": {"HSE06": 0.94, "DD-r²SCAN": 0.99, "HISS": 1.14, "r²SCAN": 0.55}, "phonon_energy_meV": {"HSE06": 29, "DD-r²SCAN": 32, "HISS": 33, "r²SCAN": 26}, "Huang_Rhys_factor": {"HSE06": 26.0, "DD-r²SCAN": 25.0, "HISS": 29.0, "r²SCAN": 14.0}}, {"charge": 1, "net_spin_μB": 2, "structure_in_HSE06": "One La lies on a 7-fold site of Zr, with 8 O at 2.32 to 2.71 Å. One Si lies 0.42 Å from a 7-fold site of Hf, with 5 O at 1.68 to 1.88 Å. Those two atoms are 3.75 Å apart.", "relaxation_energy_eV": {"HSE06": 1.3, "DD-r²SCAN": 1.23, "HISS": 1.29, "r²SCAN": 0.78}, "phonon_energy_meV": {"HSE06": 35, "DD-r²SCAN": 37, "HISS": 36, "r²SCAN": 34}, "Huang_Rhys_factor": {"HSE06": 32.0, "DD-r²SCAN": 29.0, "HISS": 31.0, "r²SCAN": 18.0}}], "electron_capture": {"reaction": "La_Zr–Si_Hf(+2) + e⁻ → La_Zr–Si_Hf(+1)", "centre": "attractive", "energy_released_eV": {"HSE06": 5.18, "DD-r²SCAN": 5.48, "HISS": 5.56, "r²SCAN": 4.61}, "barrier_rests_on_an_extended_curve_in": "HSE06, DD-r²SCAN, HISS and r²SCAN", "barrier_on_the_curves_eV": {"HSE06": "over 2.5", "DD-r²SCAN": "over 2.5", "HISS": "over 2.5", "r²SCAN": "over 2.5"}, "Marcus's_barrier_eV": {"HSE06": "over 2.5", "DD-r²SCAN": "over 2.5", "HISS": "over 2.5", "r²SCAN": "over 2.5"}, "emitted_light_eV": {"HSE06": 3.88, "DD-r²SCAN": 4.25, "HISS": 4.27, "r²SCAN": 3.84}, "its_width_at_0_K_eV": {"HSE06": 0.57, "DD-r²SCAN": 0.57, "HISS": 0.57, "r²SCAN": 0.48}, "doubts_on_the_cross_section": "In HSE06 the capture releases over three times its relaxation energy, where one vibration gives far too little, and other routes usually take over. An attractive centre often captures much faster through its hydrogen-like states.", "direct_multiphonon_cross_section_at_300_K_cm²": {"HSE06": "under 1e-24", "DD-r²SCAN": "under 1e-24", "HISS": "under 1e-24", "r²SCAN": "under 1e-24"}, "in_HSE06": {"coupling_eV_per_u½Å": 0.011, "coupling_taken_at": "La_Zr–Si_Hf(+2)", "Sommerfeld_factor_at_300_K": 18.0}}, "hole_capture": {"reaction": "La_Zr–Si_Hf(+1) + h⁺ → La_Zr–Si_Hf(+2)", "centre": "repulsive", "energy_released_eV": {"HSE06": 0.44, "DD-r²SCAN": 0.85, "HISS": 0.94, "r²SCAN": -0.15}, "barrier_rests_on_an_extended_curve_in": "HSE06 and r²SCAN", "barrier_on_the_curves_eV": {"HSE06": 0.09, "DD-r²SCAN": 0.01, "HISS": 0.01}, "Marcus's_barrier_eV": {"HSE06": 0.1, "DD-r²SCAN": 0.02, "HISS": 0.02, "r²SCAN": 0.25}, "absorbed_light_that_frees_the_carrier_eV": {"HSE06": 1.74, "DD-r²SCAN": 2.08, "HISS": 2.22, "r²SCAN": 0.63}, "direct_multiphonon_cross_section_at_300_K_cm²": {"HSE06": 3e-17, "DD-r²SCAN": 4.2e-16, "HISS": 3.3e-16, "r²SCAN": 1.8e-20}, "its_range_among_the_hybrids_in_decades": 1.1, "in_HSE06": {"coupling_eV_per_u½Å": 0.038, "coupling_taken_at": "La_Zr–Si_Hf(+2)", "Sommerfeld_factor_at_300_K": 0.016, "coefficient_at_300_K_cm³_per_s": 2.2e-10, "cross_section_cm²": {"150 K": 4e-18, "450 K": 8.5e-17}, "its_activation_energy_near_300_K_eV": 0.07}}, "agreement_between_methods": {"the_level_lies": {"in the gap's lower half": "HSE06, DD-r²SCAN and HISS", "outside the gap": "r²SCAN"}, "the_lower_barrier_on_the_curves_is": {"the hole's": "HSE06, DD-r²SCAN, HISS and r²SCAN"}, "the_electron's_capture_is": {"inverted": "HSE06, DD-r²SCAN, HISS and r²SCAN"}, "the_hole's_capture_is": {"not inverted": "HSE06, DD-r²SCAN, HISS and r²SCAN"}, "range_of_λ_among_the_hybrids_as_percent_of_its_mean": 9}, "atoms_in_HSE06": {"orbital_that_takes_the_carrier": "By Löwdin's projections at x = 0.5 and one k-point, which can make like atoms differ, it has 46% on O5 (mostly p), 14% on O2 (mostly p), 11% on O14 (mostly p) and 6% on O17 (mostly p), and 12% on the half of the atoms that is furthest from the defect.", "bonds_and_near_distances_that_change_most_Å_from_+2_to_+1": ["O14–O17 2.27 → 2.61", "O5–O14 2.38 → 2.11", "O2–O5 2.22 → 2.44", "Hf1–O2 2.421 → 2.229", "Zr2–O2 2.719 → 2.568", "O4–Si1 1.794 → 1.877", "O1–Hf2 2.480 → 2.403", "Zr1–O5 2.305 → 2.228", "O14–Zr1 2.197 → 2.121"], "columns": "atom | place at x = 0, in Å from the defect's middle | move to x = 1, in Å | moments at x = 0 and 1, in μB | Bader charges likewise", "nearest_atoms": ["La1 | 0.09 1.33 1.39 | 0.01 -0.03 -0.01 | 0.01 0.01 | 2.22 2.22", "Si1 | -0.09 -1.33 -1.39 | -0.01 0.01 0.09 | 0.02 0.01 | 3.30 3.29", "O1 | -0.46 0.22 -1.90 | -0.03 0.01 0.08 | 0.04 0.04 | -1.54 -1.54", "O2 | -0.77 -2.15 -0.05 | -0.21 -0.04 -0.04 | 0.21 0.00 | -1.41 -1.52", "O3 | 1.10 -2.22 -2.23 | -0.04 0.03 -0.01 | 0.02 0.01 | -1.54 -1.53", "O4 | -1.37 -2.12 -2.37 | -0.01 0.00 -0.04 | 0.01 0.00 | -1.49 -1.46", "O5 | 0.93 -0.72 -0.01 | 0.04 0.00 0.01 | 0.74 0.48 | -0.98 -1.18", "O6 | 1.40 2.66 2.75 | 0.00 -0.01 -0.01 | 0.00 0.00 | -1.37 -1.37", "O7 | -0.75 0.43 3.40 | 0.02 0.00 0.01 | 0.00 0.00 | -1.36 -1.36", "O8 | -1.91 0.40 0.54 | -0.02 0.01 0.03 | 0.00 0.00 | -1.35 -1.35", "O9 | 1.62 2.70 0.08 | 0.01 -0.01 0.01 | 0.00 0.00 | -1.38 -1.38", "O10 | -1.19 2.94 0.05 | 0.01 -0.01 0.00 | 0.00 0.00 | -1.39 -1.39", "O11 | -1.35 2.90 2.71 | 0.01 -0.01 0.00 | 0.00 0.00 | -1.37 -1.37", "O12 | 1.85 -0.03 2.97 | 0.00 0.00 0.00 | 0.00 0.00 | -1.40 -1.40", "O13 | 2.38 0.03 -2.03 | 0.06 0.01 -0.03 | 0.64 0.61 | -0.92 -0.92", "O14 | 1.77 -2.92 0.35 | -0.14 0.21 -0.07 | 0.58 0.42 | -0.95 -1.07", "Hf1 | -2.40 -3.56 -1.15 | 0.00 0.04 -0.01 | 0.01 0.00 | 2.78 2.79", "Hf2 | -2.41 1.53 -1.11 | 0.01 -0.02 0.00 | 0.00 0.00 | 2.79 2.78", "Zr1 | 2.68 -1.22 1.41 | -0.03 0.01 -0.03 | 0.00 -0.01 | 2.74 2.74", "Zr2 | -2.79 -1.11 1.46 | 0.00 -0.04 -0.04 | 0.00 0.00 | 2.73 2.73", "O15 | 0.74 -5.30 0.69 | 0.04 0.08 -0.03 | 0.00 0.01 | -1.35 -1.36", "O16 | 3.49 0.52 -4.53 | 0.01 -0.01 -0.01 | 0.00 0.00 | -1.35 -1.35", "O17 | 3.38 -4.50 0.63 | 0.07 -0.05 -0.01 | 0.29 0.03 | -1.19 -1.35"]}, "curves_in_HSE06": {"columns": "x | Q in u½Å | the cell's energy in eV above its own minimum, of La_Zr–Si_Hf(+2) | of La_Zr–Si_Hf(+1). Brackets mark a point that the curve leaves out, as one charge's electrons are changing their state there or before it, and a dash one that wasn't obtained.", "points": ["-1.58 | -4.32 | 2.642 | –", "-1.22 | -3.32 | 1.435 | –", "-0.84 | -2.29 | 0.629 | –", "-0.44 | -1.20 | 0.161 | (1.819)", "0.00 | 0.00 | 0.000 | 1.014", "0.25 | 0.68 | 0.046 | 0.586", "0.50 | 1.36 | 0.175 | 0.266", "0.75 | 2.04 | 0.371 | 0.068", "1.00 | 2.72 | (0.580) | 0.000", "1.36 | 3.71 | (0.744) | 0.150", "1.72 | 4.68 | – | 0.615", "2.07 | 5.63 | – | 1.418", "2.42 | 6.59 | – | 2.623"]}, "host_crystal": {"primitive_cell_Å": ["0.0000 5.0511 0.0000", "-0.0077 0.0000 5.0781", "5.2654 0.0000 -0.0080"], "supercell_matrix": [[-2, 1, -1], [1, -2, -1], [-1, -2, 1]], "nearest_image_Å": 12.5, "means_over_directions_in_r²SCAN": {"optical_permittivity": 4.88, "static_permittivity": 23.6, "mean_longitudinal_optical_phonon_meV": 83}, "masses_of_one_band_and_valley_in_HSE06": {"electron": {"density_of_states": 1.8, "harmonic_mean": 1.8}, "hole": {"density_of_states": 2.5, "harmonic_mean": 1.7}}}, "notes_on_the_results": {"notes_with_values_in_HSE06_unless_they_name_another_method": ["The search for starts, in HSE06 or r²SCAN, met a state well under its own lowest La_Zr–Si_Hf(+2), at this charge or another, in which the host had rearranged further or another defect had formed. That state wasn't taken as a start.", "In the search for starts La_Zr–Si_Hf(+2) had another spin within 0.1 eV, so its spin is undecided.", "The search for starts, in HSE06 or r²SCAN, met a state well under its own lowest La_Zr–Si_Hf(+1), at this charge or another, in which the host had rearranged further or another defect had formed. That state wasn't taken as a start.", "In HISS a second electron changes its orbital between the two states, so a real capture probably passes through an excited state.", "In r²SCAN the level lies outside the gap, so one of the two charges would give up its carrier to a band.", "With no defect, this host traps two holes in HSE06 as an O–O bond, and this level is little deeper than that, if at all. "]}, "run_times": ["HSE06 relaxation and search for lower electronic states in our DFT code, 3 runs (144 atoms): 39 to 43 s each on one H100.", "HSE06 in our DFT code: both charges' relaxations, the points of both curves, and the searches for lower electronic states (144 atoms): 318 s on one H100.", "HSE06 relaxation of the perfect supercell, and band edges in the primitive cell, in our DFT code (144 atoms): 24 s on one H200.", "HSE06 electron–phonon couplings with the band edges in our DFT code (144 atoms): 193 s on one H100.", "DD-r²SCAN in our DFT code: both charges' relaxations, the points of both curves, and the searches for lower electronic states (144 atoms): 444 s on one H100.", "DD-r²SCAN relaxation of the perfect supercell, and band edges in the primitive cell, in our DFT code (144 atoms): 24 s on one H200.", "HISS in our DFT code: both charges' relaxations, the points of both curves, and the searches for lower electronic states (144 atoms): 364 s on one H100.", "HISS relaxation of the perfect supercell, and band edges in the primitive cell, in our DFT code (144 atoms): 34 s on one H200.", "r²SCAN in our DFT code: both charges' relaxations, the points of both curves, and the searches for lower electronic states (144 atoms): 1,655 s on 32 vCPUs (AMD EPYC 9755).", "r²SCAN relaxation of the perfect supercell, and band edges in the primitive cell, in our DFT code (144 atoms): 17 s on 32 vCPUs (AMD EPYC)."]}